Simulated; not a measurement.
{"formula": "ScIn(AsO4)2", "space_group": "I-4m2", "property": "large polarons", "method": {"name": "r²SCAN, by Fröhlich's model and Feynman's solution of it, from the band masses, the Born charges and the vibrations at Γ", "program": "dft", "known_error": "In our tests on six simple semiconductors and halides, the electrons' coupling lay within 20% of the value that follows from measurements in five (listed by Devreese, arXiv:cond-mat/0004497) and was half of it in CuCl (whose measured phonon we took from memory), and holes, edges of d or f bands and compounds of Pb, Bi or Po weren't tested."}, "notes": ["Spin–orbit coupling is left out. Where an edge is made of the levels of In or As, other than s levels, it can change that carrier's mass severalfold, and the other values change with the mass.", "Masses are in electron masses, at the polar phonons' energy from each band edge, and α is the Fröhlich coupling. The model leaves out short-range forces, which can trap a carrier whatever its α.", "Here k is in the reciprocal vectors of the cell that is given.", "The remaining notes are on the crystal's structure and ground state.", "The gap in r²SCAN is typically 20 to 30% too narrow, by our tests."], "structure": {"cell": {"a": 6.783, "c": 6.158}, "sites": [["Sc", "2a", 0, 0, 0], ["In", "2c", 0, 0.5, 0.25], ["As", "2b", 0, 0, 0.5], ["As", "2d", 0, 0.5, 0.75], ["O", "8i", 0.1831, 0, 0.6855], ["O", "8i", 0.3123, 0, 0.0701]], "relaxed_in": "r²SCAN", "starting_structure": "a calculated one from the Alexandria database"}, "values": {"electron_frohlich_coupling": 1.61, "electron_polaron_binding_meV": 108, "electron_polaron_mass_m_e": 0.51, "hole_frohlich_coupling": 4.6, "hole_polaron_binding_meV": 326, "hole_polaron_mass_m_e": 12, "mean_longitudinal_polar_phonon_meV": 66}, "ground_state": {"method": "r²SCAN", "program": "dft", "energy_above_hull_meV_per_atom": 15, "magnetic_order": "none"}, "notes_on_the_results": {"notes": ["ε∞ is 3.75 and ε₀ is 11.4, and 1/ε∞ − 1/ε₀, as a mean over directions, is 0.179. The longitudinal polar modes that screen most lie between 47 and 114 meV.", "Electrons, at Γ: the conductivity mass is 0.38, and α uses ⟨√m⟩² = 0.37. Summed over the polar modes, α is 1.61, and with a mean phonon of 66 meV the length √(ħ/2mω) is 12.4 Å. The polaron is bound by 108 meV, and its mass is 0.51.", "Holes, at a point near k = (0, 0, 0.14): the conductivity mass is 3.1, and α uses ⟨√m⟩² = 3.1. Summed over the polar modes, α is 4.60, and with a mean phonon of 66 meV the length √(ħ/2mω) is 4.3 Å. The polaron is bound by 326 meV, and its mass is 12. With the band's anisotropy, the coupling adds to the polaron's mass, to first order, as α = 5.24 would in a round band. By direction and band, the masses run from about 2.0 to 7.6 or more, so one mass stands for them only roughly. So heavy a carrier, with so short a length, may really be a small polaron, which this model doesn't describe. The band is no ellipsoid, and by a rough estimate its warping could change the polaron's mass by a tenth to a fifth. Another valley at the zone-boundary point k = (0.5, 0, 0.5), 0.08 eV further from the gap, is left out.", "Each band within 0.12 eV of an edge is calculated out to 0.4 Å⁻¹ from it, and interpolated smoothly between the calculated directions. The conductivity mass is from the carriers' mean squared speed in those bands, by Boltzmann's weights. Their kT is set to two fifths of the phonons' energy, so that a parabolic band's current would be carried at that energy.", "For the coupling and the range of masses, a band is taken as a parabola in each direction, which understates α and the polaron's mass where it flattens further out. Where it doesn't reach the phonons' energy, the parabola is fitted where it comes nearest to that, and is rough. In the coupling, a split-off band counts by its Boltzmann factor at 300 K, or is left out if it's over 0.04 eV away and flat in some direction. A polaron's mass is the conductivity mass times the factor that Feynman's whole solution gives for the ellipsoid that best fits its band."]}, "run_times": {"this_property": ["r²SCAN DFPT Γ-point phonons, permittivity and Born charges with their ground state (12 atoms, 4×4×4 k-mesh, further k-points of its own for the field's response): 43 s on 16 vCPUs (Intel Xeon).", "r²SCAN single point with band energies, 5 runs (12 atoms, 4×4×4 k-mesh): from 5 s (bands at 5 k-points) to 17 s (bands at 49 k-points) on 4 vCPUs, summing to 54 s.", "Together these used 15 vCPU-minutes."]}}